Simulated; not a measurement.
{"series": "CH3N(CH2)CH3*, on the clean faces of conductors", "what_changes": "the face", "about": "These values are gathered from the members' own records, and the series may have further members that aren't given here. A pair of members is compared in the methods that have both. The methods disagree on it if two put it in opposite orders, each by more than any stated margin, and it's otherwise too close to tell if one is within that margin. Signs are counted likewise. A percentage is null where the mean size is within the margin. Agreement between methods doesn't show that they're right.", "quantities": [{"quantity": "the energy of 3 CH4(g) + NH3(g) → CH3N(CH2)CH3* + 3.5 H2(g), in eV", "methods_and_checks": ["Plane-wave PAW DFT. rev-vdW-DF2 made the structures and vibrations, from starts that learned potentials proposed, and r²SCAN+rVV10, optB88-vdW and RPBE are single points on those structures. optB88-vdW is close kin to rev-vdW-DF2, so their agreement shows little, and RPBE has no dispersion, so it binds large fragments too weakly. A star marks what is adsorbed. Each fragment is alone in its cell on a clean face, where a film that grows is crowded and rough. Energies are electronic, with no zero-point energy unless they say so. Against 9 binding energies of H, O and small molecules on Ru, Rh and Ir, derived from measurements, the mean absolute error was 0.33 eV (29% of the mean size) in rev-vdW-DF2, 0.49 (43%) in r²SCAN+rVV10, 0.33 (29%) in optB88-vdW and 0.29 (25%) in RPBE. In rev-vdW-DF2, all of them were too strong. RPBE's error is mostly that of NH₃ and two alkanes, which it binds too weakly or not at all. In rev-vdW-DF2, 7 differences between them of over 0.2 eV (0.61 on average) were 25% off, and 100% had the right sign. So rev-vdW-DF2 missed our pass mark (0.2 eV and 25%, with differences under 50% off and 85% right in sign). Trends between faces are barely tested. No measured case had a halogen, a precursor or a large ligand, or was on Mo or a compound."], "members": [{"member": "Al₃Sc(111)", "rev-vdW-DF2": 2.02, "r²SCAN+rVV10": 2.33, "optB88-vdW": 1.96, "RPBE": 3.47}, {"member": "Al₃Ta(110)", "rev-vdW-DF2": 1.81, "r²SCAN+rVV10": 2.13, "optB88-vdW": 1.71, "RPBE": 3.16}, {"member": "Al₃Ti(110)", "rev-vdW-DF2": 2.02, "r²SCAN+rVV10": 2.33, "optB88-vdW": 1.93, "RPBE": 3.37}, {"member": "Co(0001)", "rev-vdW-DF2": 2.03, "r²SCAN+rVV10": 2.25, "optB88-vdW": 2.05, "RPBE": 3.85}, {"member": "CoAl(110)", "rev-vdW-DF2": 1.99, "r²SCAN+rVV10": 2.2, "optB88-vdW": 2.02, "RPBE": 3.59}, {"member": "Cu(111)", "rev-vdW-DF2": 2.75, "r²SCAN+rVV10": 3.02, "optB88-vdW": 2.66, "RPBE": 4.13}, {"member": "D0₂₃-ZrAl₃(110)", "rev-vdW-DF2": 1.56, "r²SCAN+rVV10": 1.83, "optB88-vdW": 1.48, "RPBE": 2.91}, {"member": "Ir(111)", "rev-vdW-DF2": 1.41, "r²SCAN+rVV10": 1.49, "optB88-vdW": 1.39, "RPBE": 3.22}, {"member": "IrAl(110)", "rev-vdW-DF2": 1.83, "r²SCAN+rVV10": 2.06, "optB88-vdW": 1.79, "RPBE": 3.39}, {"member": "Mo(110)", "rev-vdW-DF2": 1.41, "r²SCAN+rVV10": 1.59, "optB88-vdW": 1.42, "RPBE": 3.12}, {"member": "Ni(111)", "rev-vdW-DF2": 2.0, "r²SCAN+rVV10": 2.22, "optB88-vdW": 2.0, "RPBE": 3.81}, {"member": "NiAl(100)", "rev-vdW-DF2": 1.25, "r²SCAN+rVV10": 1.46, "optB88-vdW": 1.15, "RPBE": 2.68}, {"member": "NiAl(110)", "rev-vdW-DF2": 2.4, "r²SCAN+rVV10": 2.63, "optB88-vdW": 2.35, "RPBE": 3.94}, {"member": "Ni₂Al₃(10-11)", "rev-vdW-DF2": 1.37, "r²SCAN+rVV10": 1.61, "optB88-vdW": 1.28, "RPBE": 2.74}, {"member": "Pt(111)", "rev-vdW-DF2": 1.5, "r²SCAN+rVV10": 1.55, "optB88-vdW": 1.47, "RPBE": 3.31}, {"member": "Rh(111)", "rev-vdW-DF2": 1.65, "r²SCAN+rVV10": 1.77, "optB88-vdW": 1.6, "RPBE": 3.43}, {"member": "RhAl(110)", "rev-vdW-DF2": 2.08, "r²SCAN+rVV10": 2.33, "optB88-vdW": 2.03, "RPBE": 3.64}, {"member": "Ru(0001)", "rev-vdW-DF2": 1.54, "r²SCAN+rVV10": 1.66, "optB88-vdW": 1.58, "RPBE": 3.41}, {"member": "RuAl(100)", "rev-vdW-DF2": 1.77, "r²SCAN+rVV10": 2.16, "optB88-vdW": 1.66, "RPBE": 3.12}, {"member": "RuAl(110)", "rev-vdW-DF2": 1.93, "r²SCAN+rVV10": 2.11, "optB88-vdW": 1.97, "RPBE": 3.53}, {"member": "W(110)", "rev-vdW-DF2": 1.28, "r²SCAN+rVV10": 1.36, "optB88-vdW": 1.32, "RPBE": 2.98}, {"member": "γ-TiAl(110)", "rev-vdW-DF2": 2.16, "r²SCAN+rVV10": 2.49, "optB88-vdW": 2.06, "RPBE": 3.49}, {"member": "δ-Ni₂Si(100)", "rev-vdW-DF2": 1.88, "r²SCAN+rVV10": 2.1, "optB88-vdW": 1.86, "RPBE": 3.37}, {"member": "η₂-CuAl(001)", "rev-vdW-DF2": 1.54, "r²SCAN+rVV10": 1.82, "optB88-vdW": 1.4, "RPBE": 2.98}], "agreement": {"margin": 0.05, "all methods but RPBE": {"on_each_member's_sign": {"agree": 24, "disagree": 0}, "on_each_pair's_order": {"agree": 223, "disagree": 15, "too_close_to_tell": 38}}, "all methods": {"on_each_member's_sign": {"agree": 24, "disagree": 0}, "on_each_pair's_order": {"agree": 197, "disagree": 43, "too_close_to_tell": 36}}, "r²SCAN+rVV10 against rev-vdW-DF2": {"on_each_member's_sign": {"agree": 24, "disagree": 0}, "on_each_pair's_order": {"agree": 237, "disagree": 4, "too_close_to_tell": 35}, "mean_difference": 0.222, "mean_absolute_difference_as_percent_of_the_mean_size": 12.3, "mean_absolute_difference_in_changes_between_members_as_percent_of_their_mean_size": 23.5}, "optB88-vdW against rev-vdW-DF2": {"on_each_member's_sign": {"agree": 24, "disagree": 0}, "on_each_pair's_order": {"agree": 237, "disagree": 0, "too_close_to_tell": 39}, "mean_difference": -0.0433, "mean_absolute_difference_as_percent_of_the_mean_size": 3.2, "mean_absolute_difference_in_changes_between_members_as_percent_of_their_mean_size": 15.2}, "RPBE against rev-vdW-DF2": {"on_each_member's_sign": {"agree": 24, "disagree": 0}, "on_each_pair's_order": {"agree": 214, "disagree": 24, "too_close_to_tell": 38}, "mean_difference": 1.56, "mean_absolute_difference_as_percent_of_the_mean_size": 86.8, "mean_absolute_difference_in_changes_between_members_as_percent_of_their_mean_size": 51.7}}}]}